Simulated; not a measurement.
{"series": "Adatoms on Ru(0001) with Co in a quarter of its top layer", "what_changes": "the adatom", "about": "These values are gathered from the members' own records, and the series may have further members that aren't given here. A pair of members is compared in the methods that have both. The methods disagree on it if two put it in opposite orders, each by more than any stated margin, and it's otherwise too close to tell if one is within that margin. Signs are counted likewise. A percentage is null where the mean size is within the margin. Agreement between methods doesn't show that they're right.", "quantities": [{"quantity": "barrier for hopping, in the easiest direction, in eV", "methods_and_checks": ["Plane-wave PAW in the DFT code. Sites and paths were searched on a learned potential that was corrected to each member's first method, and were converged in every semilocal one, while any hybrid's values are single points. A barrier for hopping is the highest saddle on the lowest route that was found from the adatom's lowest site to a copy of it, less that site's energy. On flat faces, mostly of metals, r²SCAN+rVV10's barriers have a median error of 26% against 87 measurements, which misses our mark of 20%. No strained, capped, alloyed or partly covered metal was among them."], "members": [{"member": "Co", "note": "Its own record lists a doubt.", "PBEsol": 0.411, "r²SCAN+rVV10": 0.29, "RPBE": 0.317}, {"member": "Cu", "PBEsol": 0.199, "r²SCAN+rVV10": 0.129, "RPBE": 0.107}, {"member": "Mo", "note": "Its own record lists a doubt.", "PBEsol": 0.621, "r²SCAN+rVV10": 0.689, "RPBE": 0.626}, {"member": "Ru", "PBEsol": 0.646, "r²SCAN+rVV10": 0.561, "RPBE": 0.581}, {"member": "W", "PBEsol": 0.72, "r²SCAN+rVV10": 0.809, "RPBE": 0.731}], "agreement": {"margin": 0.02, "all methods": {"on_each_member's_sign": {"agree": 5, "disagree": 0}, "on_each_pair's_order": {"agree": 9, "disagree": 1}}, "r²SCAN+rVV10 against PBEsol": {"on_each_member's_sign": {"agree": 5, "disagree": 0}, "on_each_pair's_order": {"agree": 9, "disagree": 1}, "mean_difference": -0.0238, "mean_absolute_difference_as_percent_of_the_mean_size": 16.7, "mean_absolute_difference_in_changes_between_members_as_percent_of_their_mean_size": 44.9}, "RPBE against PBEsol": {"on_each_member's_sign": {"agree": 5, "disagree": 0}, "on_each_pair's_order": {"agree": 9, "disagree": 1}, "mean_difference": -0.047, "mean_absolute_difference_as_percent_of_the_mean_size": 10.3, "mean_absolute_difference_in_changes_between_members_as_percent_of_their_mean_size": 24.0}}}, {"quantity": "adsorption energy, in eV", "methods_and_checks": ["Plane-wave PAW in the DFT code. Sites and paths were searched on a learned potential that was corrected to each member's first method, and were converged in every semilocal one, while any hybrid's values are single points. An adsorption energy is from the clean slab and the free atom, and is negative where the atom binds. Against 26 measured adsorption energies of metal atoms, nearly all on metals, r²SCAN+rVV10's median error is 26% (0.53 eV; always guessing the measured median gives 15%), and it binds too strongly in 21. That misses our mark of 10%."], "members": [{"member": "Co", "note": "Its own record lists a doubt.", "PBEsol": -4.845, "r²SCAN+rVV10": -4.046, "RPBE": -3.574}, {"member": "Cu", "PBEsol": -3.613, "r²SCAN+rVV10": -3.57, "RPBE": -2.743}, {"member": "Mo", "note": "Its own record lists a doubt.", "PBEsol": -6.102, "r²SCAN+rVV10": -5.08, "RPBE": -4.817}, {"member": "Ru", "PBEsol": -6.352, "r²SCAN+rVV10": -5.407, "RPBE": -4.903}, {"member": "W", "PBEsol": -7.671, "r²SCAN+rVV10": -6.889, "RPBE": -6.354}], "agreement": {"margin": 0.02, "all methods": {"on_each_member's_sign": {"agree": 5, "disagree": 0}, "on_each_pair's_order": {"agree": 10, "disagree": 0}}, "r²SCAN+rVV10 against PBEsol": {"on_each_member's_sign": {"agree": 5, "disagree": 0}, "on_each_pair's_order": {"agree": 10, "disagree": 0}, "mean_difference": 0.718, "mean_absolute_difference_as_percent_of_the_mean_size": 12.6, "mean_absolute_difference_in_changes_between_members_as_percent_of_their_mean_size": 22.0}, "RPBE against PBEsol": {"on_each_member's_sign": {"agree": 5, "disagree": 0}, "on_each_pair's_order": {"agree": 10, "disagree": 0}, "mean_difference": 1.24, "mean_absolute_difference_as_percent_of_the_mean_size": 21.7, "mean_absolute_difference_in_changes_between_members_as_percent_of_their_mean_size": 12.5}}}]}